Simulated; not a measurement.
{"formula": "Li2IrO3", "space_group": "C2/m", "property": "relaxed structure and ground state", "method": {"name": "rev-vdW-DF2", "program": "VASP 6.6.1", "in_general": "The crystal is relaxed with density functional theory in VASP, a plane-wave PAW code, using rev-vdW-DF2, a nonlocal van der Waals functional, with spin. DFT starts from a learned potential's guess (PET-MAD or PET-OMat) where that lies near the starting structure, and from the starting structure too where the guess goes far. A few collinear magnetic orders are tried wherever a moment survives, and the relaxation keeps the starting symmetry unless such an order lowers it. All this is at 0 K, for perfectly ordered crystals, without zero-point energy, spin–orbit coupling or a Hubbard U. VASP gives the energies, forces and stresses, and our own optimiser moves the atoms and the cell, with the stress corrected for the finite cutoff.", "caveats": ["The ground state's runs didn't search the filling of the open d or f shell, so a state of lower energy, perhaps with a gap, may have been missed."]}, "caution": "Some of these results are doubtful; see the notes after them.", "values": {"volume_Å3_per_atom": 9.12, "density_g_per_cm3": 7.71, "formation_energy_eV_per_atom": -1.513, "band_gap_eV": 0.0, "magnetic_order": "ferromagnetic", "net_spin_moment_μB_per_formula_unit": 0.98, "largest_atomic_spin_moment_μB": 0.51}, "structure": {"cell": {"a": 5.054, "b": 8.948, "c": 5.118, "beta": 109}, "sites": [["Li", "2a", 0, 0, 0], ["Li", "2d", 0, 0.5, 0.5], ["Li", "4g", 0, 0.3405, 0], ["Ir", "4h", 0, 0.1688, 0.5], ["O", "4i", 0.2319, 0, 0.7324], ["O", "8j", 0.2496, 0.1701, 0.2594]], "relaxed_in": "rev-vdW-DF2", "starting_structure": "a calculated one from the Open Quantum Materials Database", "before_relaxation": {"space_group": "C2/m", "cell": {"a": 5.083, "b": 8.891, "c": 5.096, "beta": 109.39}, "sites": [["Li", "2a", 0, 0, 0], ["Li", "2d", 0, 0.5, 0.5], ["Li", "4g", 0, 0.3411, 0], ["Ir", "4h", 0, 0.1682, 0.5], ["O", "4i", 0.2366, 0, 0.7368], ["O", "8j", 0.2483, 0.1704, 0.2579]]}}, "notes_on_the_results": {"notes": ["Relaxed Li₂IrO₃: space group C2/m, 12 atoms in the primitive cell, 9.12 Å³ per atom, 7.71 g/cm³", "Neighbours: Li1 has 6 O (2 at 2.07 and 4 at 2.14 Å) [LiO₆ octahedron, angles 86 to 94°]. Li2 has 6 O (2 at 2.07 and 4 at 2.10 Å) [LiO₆ octahedron]. Li3 has 6 O (2 at 2.11, 2 at 2.13 and 2 at 2.14 Å) [LiO₆ octahedron, angles 86 to 96°]. Ir has 6 O (2 at 2.03 and 4 at 2.04 Å) [IrO₆ octahedron, angles 84 to 93°]. O1 has 2 Ir at 2.04 Å and 4 Li (2 at 2.07 and 2 at 2.13 Å). O2 has 2 Ir at 2.03 and 2.04 Å and 4 Li (1 at 2.10, 1 at 2.11 and 2 at 2.14 Å). The shortest Li–Li distance is 2.85 Å, Ir–Ir 2.92 Å and Li–Ir 2.94 Å.", "Formation energy: −1.513 eV per atom, from bcc Li (space group Im-3m), fcc Ir (space group Fm-3m) and O₂ molecules.", "Magnetism: undecided, since the lowest states are too close to rank with confidence. One has opposed spins and no net moment, and the results here are for another, which is ferromagnetic, with a net moment of 0.98 μB per formula unit (μ₀M = 0.209 T). The moments within atomic spheres, whose radii are about 0.4 of each atom's shortest bond and so grow with it, are Ir 0.51, O1 0.08, O2 0.09 μB.", "No state is clearly lower than this one, of those found from 14 collinear starts. On the structure relaxed from parallel spins, rougher runs with fewer k-points give the states these energies in meV per Ir, by the share of Ir–Ir pairs that are opposed: none at 2.91 Å, none at 3.02 Å and half at 5.13 Å, −1.1; parallel, 0; none at 2.91 Å, all at 3.02 Å and all at 5.13 Å, +8.0; none at 2.91 Å, all at 3.02 Å and half at 5.13 Å, +8.5. With the full k-points, and relaxed only where that promised a gain, the best other state lies 1.5 meV per Ir lower. That is within these runs' error, and here parallel spins are shown. The list leaves out further states, from +13.2 up.", "Band gap (rev-vdW-DF2): none, as the valence and conduction bands overlap, by at least 0.23 eV. The density of states at the Fermi level, averaged over about 0.1 eV, is 0.28 per eV per atom. Its spin polarisation is 27%, in favour of the minority spin. It is on the verge of being a half-metal, and isn't counted as one: the majority spin has a gap of 2.12 eV, with the Fermi level within 0.05 eV of its lower edge."]}, "run_times": {"this_calculation": ["VASP, rev-vdW-DF2 single point, 11 runs (12 atoms): from 32 s (45 k-points, spin-polarised, light settings) to 4.4 min (8×8×8 k-mesh, spin-polarised) on 16 vCPUs, summing to 16 min.", "VASP, rev-vdW-DF2 single point, 13 runs (spin-polarised): from 77 s (24 atoms, 60 k-points, light settings) to 11 min (48 atoms, 48 k-points, light settings) on 32 vCPUs, summing to 47 min.", "The learned potential PET-OMat, finite-difference Hessian to precondition DFT's relaxation, 3 runs: from 10 s to 14 s (both of those: 12 atoms) on 4 vCPUs (AMD EPYC), summing to 34 s.", "VASP, rev-vdW-DF2 relaxation, 2 runs (12 atoms, spin-polarised): 6.6 min (192 k-points, 4 steps) and 11 min (8×8×8 k-mesh, 3 steps) on 16 vCPUs.", "VASP, rev-vdW-DF2 relaxation (24 atoms, 90 k-points, spin-polarised, 5 steps): 18 min on 32 vCPUs (AMD EPYC).", "VASP, rev-vdW-DF2 single point with band energies (12 atoms, 8×8×8 k-mesh, bands at 1,481 k-points, spin-polarised): 16 min on 16 vCPUs (AMD EPYC).", "Together these used 48 vCPU-hours."]}}